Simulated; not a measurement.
{"material": "amorphous Nb₀.₆Y₀.₄O₁.₈N₀.₂ on 4H-SiC", "family": "amorphous insulators on GaN and silicon carbide", "design": {"channel": "4H-SiC", "host": "Nb", "guest": "Y", "share": 0.4, "nitrogen": 0.1}, "what": "one periodic stack of amorphous Nb₀.₆Y₀.₄O₁.₈N₀.₂ and 4H-SiC(0001), with two interfaces", "formula": "Nb19Y13C120H24N8O67Si120", "method": "Quenched from the melt with the learned potential PET-MAD, and partly relaxed in r²SCAN with the channel's inner planes held. The barriers use this stack's line-up, HSE06 edges for the channel, and dielectric-dependent PBE0 edges for the vibrating glass. The channel is two mirrored halves, whose backs are capped with hydrogen and face each other across a gap.", "check_against_measurements": {"summary": "Barriers for holes were compared with 18 photoemission values from three groups, mostly of simple oxides on GaN. A change of insulator within one group's values was 0.63 eV off, against 1.03 eV for predicting no change, but among the metal oxides alone it was hardly better than predicting no change. Barriers for electrons failed the same check (1.6 eV off, no better than no change), and oxynitrides, the interface's own dipole and the other properties are unchecked.", "properties": {"barrier for holes": {"bar": "missed, with an error in a change of 0.63 eV, where 0.5 was allowed and predicting no change gives 1.03", "least_change_taken_as_resolved": "0.65 eV"}}, "failed": {"barrier for electrons": "an error in a change of 1.63 eV, against a bar of 0.50 and 1.60 for predicting no change"}}, "known_limit": "Against 12 measured cases on GaN and SiC, ten of this method's conduction edges were within about 0.8 eV, as often high as low. MgO's was about 3 eV too low, and that of an oxide of Al and Ti 1.5 eV too high. So a change in the barrier for electrons between insulators was no better than predicting none.", "caveats": ["By our own rule, a cell is partly crystallised if its cations' strongest Bragg peak is over half a perfect crystal's. Glassy ones have 0.15 to 0.4 of it, and some lie between.", "The hybrid's gaps of these glasses can miss those of real films by about 2 eV either way. Silica's is 9.9 eV against a measured 8.9 (Afanas'ev and Stesmans, 2000), and MgO's barriers on GaN are 2.3 eV for holes and 0.1 for electrons, against a measured 1.2 and 2.8 (Supardan and colleagues, 2019)."], "quench_ps": 13.8, "partly_crystallised": false, "strongest_bragg_peak_of_the_cations": 0.238, "barriers_ev": {"electrons": -0.456, "holes": 1.936}, "r2scan_gap_at_one_k_point_ev": 1.692, "largest_force_left_ev_angstrom": 0.131, "structure_from_learned_potential": {"lattice_angstrom": [[9.228, 5.328, 0.0], [-9.228, 5.328, 0.0], [0.0, 0.0, 46.293]], "sites_fractional": [["Si", 0.0029, 0.5084, 0.5921], ["Si", 0.1662, 0.8342, 0.5919], ["Si", 0.0019, 0.0042, 0.5921], ["Si", 0.1672, 0.3363, 0.5918], ["Si", 0.3316, 0.6714, 0.5907], ["Si", 0.3293, 0.1661, 0.5924], ["Si", 0.5027, 0.5057, 0.593], ["Si", 0.6637, 0.8377, 0.5925], ["Si", 0.503, 0.0058, 0.5919], ["Si", 0.6693, 0.345, 0.5931], ["Si", 0.8349, 0.6737, 0.5914], ["Si", 0.8361, 0.1711, 0.5912], ["C", 0.1657, 0.6707, 0.5772], ["C", 0.3336, 0.0018, 0.579], ["C", 0.1668, 0.1695, 0.578], ["C", 0.3348, 0.5028, 0.5788], ["C", 0.5, 0.8388, 0.5777], ["C", 0.4978, 0.3353, 0.5794], ["C", 0.6672, 0.6715, 0.5786], ["C", 0.8342, 0.0027, 0.5786], ["C", 0.6696, 0.1747, 0.5791], ["C", 0.8354, 0.5065, 0.5784], ["C", 0.0018, 0.8383, 0.5784], ["C", 0.0014, 0.3391, 0.5788], ["Si", 0.1662, 0.6674, 0.5372], ["Si", 0.3333, 0.9999, 0.5378], ["Si", 0.1668, 0.1671, 0.5375], ["Si", 0.3338, 0.5001, 0.5379], ["Si", 0.5001, 0.8344, 0.5375], ["Si", 0.4994, 0.3336, 0.5381], ["Si", 0.6665, 0.6675, 0.5378], ["Si", 0.8334, 0.0, 0.5378], ["Si", 0.6672, 0.1683, 0.5379], ["Si", 0.8336, 0.5009, 0.5377], ["Si", 0.0002, 0.8341, 0.5376], ["Si", 0.0002, 0.3345, 0.5377], ["C", 0.1667, 0.5, 0.5241], ["C", 0.3333, 0.8333, 0.5241], ["C", 0.1667, 1.0, 0.5241], ["C", 0.3333, 0.3333, 0.5241], ["C", 0.5, 0.6667, 0.5241], ["C", 0.5, 0.1667, 0.5241], ["C", 0.6667, 0.5, 0.5241], ["C", 0.8333, 0.8333, 0.5241], ["C", 0.6667, 1.0, 0.5241], ["C", 0.8333, 0.3333, 0.5241], ["C", 0.0, 0.6667, 0.5241], ["C", 0.0, 0.1667, 0.5241], ["Si", 0.1667, 0.5, 0.4832], ["Si", 0.3333, 0.8333, 0.4832], ["Si", 0.1667, 1.0, 0.4832], ["Si", 0.3333, 0.3333, 0.4832], ["Si", 0.5, 0.6667, 0.4832], ["Si", 0.5, 0.1667, 0.4832], ["Si", 0.6667, 0.5, 0.4832], ["Si", 0.8333, 0.8333, 0.4832], ["Si", 0.6667, 1.0, 0.4832], ["Si", 0.8333, 0.3333, 0.4832], ["Si", 0.0, 0.6667, 0.4832], ["Si", 0.0, 0.1667, 0.4832], ["C", 0.1667, 0.6667, 0.4696], ["C", 0.3333, 0.0, 0.4696], ["C", 0.1667, 0.1667, 0.4696], ["C", 0.3333, 0.5, 0.4696], ["C", 0.5, 0.8333, 0.4696], ["C", 0.5, 0.3333, 0.4696], ["C", 0.6667, 0.6667, 0.4696], ["C", 0.8333, 0.0, 0.4696], ["C", 0.6667, 0.1667, 0.4696], ["C", 0.8333, 0.5, 0.4696], ["C", 0.0, 0.8333, 0.4696], ["C", 0.0, 0.3333, 0.4696], ["Si", 0.1667, 0.6667, 0.4288], ["Si", 0.3333, 0.0, 0.4288], ["Si", 0.1667, 0.1667, 0.4288], ["Si", 0.3333, 0.5, 0.4288], ["Si", 0.5, 0.8333, 0.4288], ["Si", 0.5, 0.3333, 0.4288], ["Si", 0.6667, 0.6667, 0.4288], ["Si", 0.8333, 0.0, 0.4288], ["Si", 0.6667, 0.1667, 0.4288], ["Si", 0.8333, 0.5, 0.4288], ["Si", 0.0, 0.8333, 0.4288], ["Si", 0.0, 0.3333, 0.4288], ["C", 1.0, 0.5, 0.4153], ["C", 0.1667, 0.8333, 0.4153], ["C", 0.0, 0.0, 0.4153], ["C", 0.1667, 0.3333, 0.4153], ["C", 0.3333, 0.6667, 0.4153], ["C", 0.3333, 0.1667, 0.4153], ["C", 0.5, 0.5, 0.4153], ["C", 0.6667, 0.8333, 0.4153], ["C", 0.5, 1.0, 0.4153], ["C", 0.6667, 0.3333, 0.4153], ["C", 0.8333, 0.6667, 0.4153], ["C", 0.8333, 0.1667, 0.4153], ["Si", 1.0, 0.5, 0.3744], ["Si", 0.1667, 0.8333, 0.3744], ["Si", 0.0, 0.0, 0.3744], ["Si", 0.1667, 0.3333, 0.3744], ["Si", 0.3333, 0.6667, 0.3744], ["Si", 0.3333, 0.1667, 0.3744], ["Si", 0.5, 0.5, 0.3744], ["Si", 0.6667, 0.8333, 0.3744], ["Si", 0.5, 1.0, 0.3744], ["Si", 0.6667, 0.3333, 0.3744], ["Si", 0.8333, 0.6667, 0.3744], ["Si", 0.8333, 0.1667, 0.3744], ["C", 0.1667, 0.6667, 0.3608], ["C", 0.3333, 0.0, 0.3608], ["C", 0.1667, 0.1667, 0.3608], ["C", 0.3333, 0.5, 0.3608], ["C", 0.5, 0.8333, 0.3608], ["C", 0.5, 0.3333, 0.3608], ["C", 0.6667, 0.6667, 0.3608], ["C", 0.8333, 0.0, 0.3608], ["C", 0.6667, 0.1667, 0.3608], ["C", 0.8333, 0.5, 0.3608], ["C", 0.0, 0.8333, 0.3608], ["C", 0.0, 0.3333, 0.3608], ["H", 0.1667, 0.6667, 0.3377], ["H", 0.3333, 0.0, 0.3377], ["H", 0.1667, 0.1667, 0.3377], ["H", 0.3333, 0.5, 0.3377], ["H", 0.5, 0.8333, 0.3377], ["H", 0.5, 0.3333, 0.3377], ["H", 0.6667, 0.6667, 0.3377], ["H", 0.8333, 0.0, 0.3377], ["H", 0.6667, 0.1667, 0.3377], ["H", 0.8333, 0.5, 0.3377], ["H", 0.0, 0.8333, 0.3377], ["H", 0.0, 0.3333, 0.3377], ["Si", 0.0001, 0.4988, 0.0017], ["Si", 0.1706, 0.8337, 0.0007], ["Si", 0.0028, 0.0028, 0.9988], ["Si", 0.1677, 0.3364, 0.0004], ["Si", 0.334, 0.667, 0.9992], ["Si", 0.3342, 0.1704, 0.9981], ["Si", 0.4995, 0.501, 0.0002], ["Si", 0.6681, 0.8334, 0.0001], ["Si", 0.5037, 0.0028, 0.9983], ["Si", 0.6681, 0.3345, 0.9992], ["Si", 0.8401, 0.6669, 0.9996], ["Si", 0.8349, 0.1669, 0.9985], ["C", 0.1676, 0.6666, 0.0139], ["C", 0.3357, 0.0027, 0.012], ["C", 0.1683, 0.1688, 0.013], ["C", 0.3343, 0.5021, 0.014], ["C", 0.5012, 0.8349, 0.013], ["C", 0.5007, 0.3342, 0.0131], ["C", 0.671, 0.6666, 0.0124], ["C", 0.8349, 0.0005, 0.0131], ["C", 0.6684, 0.1675, 0.0129], ["C", 0.8346, 0.5005, 0.0137], ["C", 0.0035, 0.835, 0.0131], ["C", 0.0003, 0.3332, 0.0137], ["Si", 0.167, 0.6667, 0.0546], ["Si", 0.334, 0.001, 0.0537], ["Si", 0.1671, 0.1671, 0.0539], ["Si", 0.3335, 0.5004, 0.0544], ["Si", 0.5003, 0.834, 0.0539], ["Si", 0.4996, 0.3331, 0.054], ["Si", 0.6676, 0.6665, 0.054], ["Si", 0.8335, 0.0004, 0.0539], ["Si", 0.6668, 0.1664, 0.0538], ["Si", 0.8332, 0.5001, 0.0545], ["Si", 0.0005, 0.8337, 0.0542], ["Si", 0.9998, 0.3329, 0.0545], ["C", 0.1667, 0.5, 0.0679], ["C", 0.3333, 0.8333, 0.0679], ["C", 0.1667, 1.0, 0.0679], ["C", 0.3333, 0.3333, 0.0679], ["C", 0.5, 0.6667, 0.0679], ["C", 0.5, 0.1667, 0.0679], ["C", 0.6667, 0.5, 0.0679], ["C", 0.8333, 0.8333, 0.0679], ["C", 0.6667, 1.0, 0.0679], ["C", 0.8333, 0.3333, 0.0679], ["C", 0.0, 0.6667, 0.0679], ["C", 0.0, 0.1667, 0.0679], ["Si", 0.1667, 0.5, 0.1088], ["Si", 0.3333, 0.8333, 0.1088], ["Si", 0.1667, 1.0, 0.1088], ["Si", 0.3333, 0.3333, 0.1088], ["Si", 0.5, 0.6667, 0.1088], ["Si", 0.5, 0.1667, 0.1088], ["Si", 0.6667, 0.5, 0.1088], ["Si", 0.8333, 0.8333, 0.1088], ["Si", 0.6667, 1.0, 0.1088], ["Si", 0.8333, 0.3333, 0.1088], ["Si", 0.0, 0.6667, 0.1088], ["Si", 0.0, 0.1667, 0.1088], ["C", 0.1667, 0.6667, 0.1224], ["C", 0.3333, 0.0, 0.1224], ["C", 0.1667, 0.1667, 0.1224], ["C", 0.3333, 0.5, 0.1224], ["C", 0.5, 0.8333, 0.1224], ["C", 0.5, 0.3333, 0.1224], ["C", 0.6667, 0.6667, 0.1224], ["C", 0.8333, 0.0, 0.1224], ["C", 0.6667, 0.1667, 0.1224], ["C", 0.8333, 0.5, 0.1224], ["C", 0.0, 0.8333, 0.1224], ["C", 0.0, 0.3333, 0.1224], ["Si", 0.1667, 0.6667, 0.1632], ["Si", 0.3333, 0.0, 0.1632], ["Si", 0.1667, 0.1667, 0.1632], ["Si", 0.3333, 0.5, 0.1632], ["Si", 0.5, 0.8333, 0.1632], ["Si", 0.5, 0.3333, 0.1632], ["Si", 0.6667, 0.6667, 0.1632], ["Si", 0.8333, 0.0, 0.1632], ["Si", 0.6667, 0.1667, 0.1632], ["Si", 0.8333, 0.5, 0.1632], ["Si", 0.0, 0.8333, 0.1632], ["Si", 0.0, 0.3333, 0.1632], ["C", 1.0, 0.5, 0.1767], ["C", 0.1667, 0.8333, 0.1767], ["C", 0.0, 0.0, 0.1767], ["C", 0.1667, 0.3333, 0.1767], ["C", 0.3333, 0.6667, 0.1767], ["C", 0.3333, 0.1667, 0.1767], ["C", 0.5, 0.5, 0.1767], ["C", 0.6667, 0.8333, 0.1767], ["C", 0.5, 1.0, 0.1767], ["C", 0.6667, 0.3333, 0.1767], ["C", 0.8333, 0.6667, 0.1767], ["C", 0.8333, 0.1667, 0.1767], ["Si", 1.0, 0.5, 0.2176], ["Si", 0.1667, 0.8333, 0.2176], ["Si", 0.0, 0.0, 0.2176], ["Si", 0.1667, 0.3333, 0.2176], ["Si", 0.3333, 0.6667, 0.2176], ["Si", 0.3333, 0.1667, 0.2176], ["Si", 0.5, 0.5, 0.2176], ["Si", 0.6667, 0.8333, 0.2176], ["Si", 0.5, 1.0, 0.2176], ["Si", 0.6667, 0.3333, 0.2176], ["Si", 0.8333, 0.6667, 0.2176], ["Si", 0.8333, 0.1667, 0.2176], ["C", 0.1667, 0.6667, 0.2312], ["C", 0.3333, 0.0, 0.2312], ["C", 0.1667, 0.1667, 0.2312], ["C", 0.3333, 0.5, 0.2312], ["C", 0.5, 0.8333, 0.2312], ["C", 0.5, 0.3333, 0.2312], ["C", 0.6667, 0.6667, 0.2312], ["C", 0.8333, 0.0, 0.2312], ["C", 0.6667, 0.1667, 0.2312], ["C", 0.8333, 0.5, 0.2312], ["C", 0.0, 0.8333, 0.2312], ["C", 0.0, 0.3333, 0.2312], ["H", 0.1667, 0.6667, 0.2543], ["H", 0.3333, 0.0, 0.2543], ["H", 0.1667, 0.1667, 0.2543], ["H", 0.3333, 0.5, 0.2543], ["H", 0.5, 0.8333, 0.2543], ["H", 0.5, 0.3333, 0.2543], ["H", 0.6667, 0.6667, 0.2543], ["H", 0.8333, 0.0, 0.2543], ["H", 0.6667, 0.1667, 0.2543], ["H", 0.8333, 0.5, 0.2543], ["H", 0.0, 0.8333, 0.2543], ["H", 0.0, 0.3333, 0.2543], ["Nb", 0.1283, 0.6249, 0.7535], ["O", 0.8356, 0.6786, 0.6272], ["O", 0.2008, 0.5094, 0.7688], ["O", 0.0176, 0.0151, 0.6278], ["O", 0.6718, 0.0169, 0.8502], ["Nb", 0.0658, 0.6696, 0.6587], ["O", 0.0086, 0.65, 0.7787], ["O", 0.869, 0.6727, 0.963], ["O", 0.6676, 0.7344, 0.8597], ["Nb", 0.0182, 0.1975, 0.6568], ["O", 0.4908, 0.1351, 0.8477], ["O", 0.5319, 0.3566, 0.7985], ["O", 0.5519, 0.3965, 0.6839], ["O", 0.9747, 0.831, 0.8474], ["Y", 0.4145, 0.9155, 0.705], ["O", 0.4348, 0.9194, 0.803], ["O", 0.471, 0.3594, 0.9124], ["O", 0.7311, 0.945, 0.7885], ["O", 0.3204, 0.024, 0.6801], ["O", 0.8914, 0.2175, 0.7249], ["O", 0.0076, 0.1336, 0.8368], ["O", 0.2272, 0.7131, 0.6785], ["N", 0.6718, 0.3821, 0.6296], ["Nb", 0.1532, 0.0052, 0.6592], ["O", 0.7755, 0.4188, 0.835], ["O", 0.8481, 0.1764, 0.9637], ["O", 0.025, 0.8071, 0.9115], ["O", 0.1559, 0.8301, 0.6277], ["Y", 0.1419, 0.3535, 0.7246], ["Nb", 0.7075, 0.076, 0.8903], ["Y", 0.5027, 0.2029, 0.6576], ["Y", 0.8401, 0.8464, 0.9362], ["O", 0.5042, 0.0049, 0.9625], ["Nb", 0.6202, 0.5531, 0.7836], ["O", 0.426, 0.6314, 0.9015], ["Y", 0.5396, 0.1956, 0.9329], ["O", 0.6546, 0.5475, 0.745], ["O", 0.1533, 0.3207, 0.627], ["Nb", 0.835, 0.3451, 0.707], ["N", 0.8679, 0.9304, 0.7323], ["Nb", 0.3414, 0.3435, 0.9412], ["O", 0.5236, 0.0291, 0.6274], ["Nb", 0.5795, 0.3262, 0.8362], ["O", 0.3313, 0.6711, 0.9644], ["O", 0.0212, 0.3405, 0.678], ["Nb", 0.448, 0.923, 0.8416], ["O", 0.0306, 0.8207, 0.6748], ["Nb", 0.7014, 0.853, 0.7085], ["N", 0.0321, 0.5101, 0.7226], ["Nb", 0.4926, 0.49, 0.7148], ["Y", 0.5007, 0.8076, 0.7692], ["O", 0.5256, 0.4356, 0.8575], ["N", 0.6382, 0.9646, 0.7322], ["O", 0.7247, 0.9361, 0.911], ["O", 0.2251, 0.3953, 0.8525], ["Nb", 0.1177, 0.8942, 0.8753], ["Y", 0.442, 0.6415, 0.6564], ["O", 0.9982, 0.5035, 0.9652], ["Y", 0.959, 0.6322, 0.823], ["O", 0.0845, 0.5241, 0.8317], ["O", 0.8665, 0.5285, 0.6763], ["Nb", 0.5691, 0.5908, 0.8862], ["Y", 0.9939, 0.3262, 0.9333], ["O", 0.7142, 0.6428, 0.9114], ["O", 0.1971, 0.0969, 0.8767], ["O", 0.5396, 0.8566, 0.6776], ["O", 0.1696, 0.3448, 0.9648], ["O", 0.4811, 0.4989, 0.9648], ["N", 0.3386, 0.1877, 0.9602], ["Y", 0.2286, 0.6004, 0.8707], ["O", 0.5088, 0.9889, 0.9012], ["N", 0.2387, 0.8336, 0.8605], ["O", 0.671, 0.3391, 0.9645], ["N", 0.132, 0.1447, 0.6798], ["O", 0.4214, 0.7422, 0.8468], ["O", 0.6553, 0.67, 0.6805], ["O", 0.1866, 0.3152, 0.9107], ["O", 0.8304, 0.0152, 0.6744], ["Y", 0.1139, 0.3627, 0.8083], ["O", 0.5185, 0.5219, 0.6284], ["Nb", 0.6758, 0.0274, 0.6546], ["O", 0.0195, 0.211, 0.7713], ["O", 0.0801, 0.5743, 0.9114], ["Y", 0.8066, 0.8983, 0.8293], ["O", 0.4952, 0.6177, 0.7891], ["O", 0.5343, 0.6886, 0.7284], ["O", 0.7069, 0.3314, 0.7311], ["O", 0.3091, 0.7981, 0.7435], ["Nb", 0.7069, 0.5378, 0.6551], ["Nb", 0.0304, 0.6675, 0.941], ["O", 0.3533, 0.3603, 0.7384], ["O", 0.6481, 0.8446, 0.6271], ["O", 0.6648, 0.8245, 0.9646], ["Nb", 0.1136, 0.2216, 0.8721], ["O", 0.7817, 0.6846, 0.8046], ["O", 0.3142, 0.1455, 0.628], ["O", 0.7465, 0.2501, 0.9083], ["O", 0.339, 0.4913, 0.6933], ["N", 0.6718, 0.165, 0.6788], ["O", 0.3207, 0.6718, 0.6249], ["Nb", 0.8377, 0.0587, 0.7546], ["O", 0.0157, 0.5317, 0.6272], ["Y", 0.4949, 0.8192, 0.9361], ["O", 0.9369, 0.1918, 0.8887], ["O", 0.8417, 0.1623, 0.627], ["O", 0.1689, 0.8119, 0.9639], ["O", 0.0017, 0.9962, 0.964]]}, "structure_after_r2scan": {"lattice_angstrom": [[9.228, 5.328, 0.0], [-9.228, 5.328, 0.0], [0.0, 0.0, 46.293]], "sites_fractional": [["Si", 0.0016, 0.5049, 0.5918], ["Si", 0.1651, 0.8316, 0.5919], ["Si", 0.0005, 0.0014, 0.592], ["Si", 0.1659, 0.3335, 0.5921], ["Si", 0.3305, 0.6692, 0.591], ["Si", 0.328, 0.1632, 0.5924], ["Si", 0.5017, 0.5024, 0.5928], ["Si", 0.6624, 0.8341, 0.5924], ["Si", 0.5013, 0.0023, 0.5917], ["Si", 0.6679, 0.3409, 0.5928], ["Si", 0.8341, 0.6702, 0.5915], ["Si", 0.8346, 0.1674, 0.5914], ["C", 0.165, 0.6683, 0.5774], ["C", 0.3326, 0.9994, 0.579], ["C", 0.1658, 0.1674, 0.5783], ["C", 0.3337, 0.5006, 0.5792], ["C", 0.4988, 0.8359, 0.5778], ["C", 0.4967, 0.3325, 0.5795], ["C", 0.6667, 0.6687, 0.5787], ["C", 0.8329, 0.9998, 0.5787], ["C", 0.6686, 0.1716, 0.5792], ["C", 0.8344, 0.5034, 0.5784], ["C", 0.0006, 0.8355, 0.5786], ["C", 0.9999, 0.3359, 0.579], ["Si", 0.1661, 0.6671, 0.5372], ["Si", 0.3331, 0.9993, 0.5378], ["Si", 0.1667, 0.1668, 0.5376], ["Si", 0.3335, 0.4996, 0.538], ["Si", 0.4998, 0.8339, 0.5375], ["Si", 0.499, 0.333, 0.5381], ["Si", 0.6665, 0.6671, 0.5378], ["Si", 0.8332, 0.9994, 0.5378], ["Si", 0.6672, 0.1678, 0.5379], ["Si", 0.8334, 0.5004, 0.5377], ["Si", 0.9999, 0.8336, 0.5377], ["Si", 1.0, 0.3339, 0.5378], ["C", 0.1667, 0.5, 0.5241], ["C", 0.3333, 0.8333, 0.5241], ["C", 0.1667, 1.0, 0.5241], ["C", 0.3333, 0.3333, 0.5241], ["C", 0.5, 0.6667, 0.5241], ["C", 0.5, 0.1667, 0.5241], ["C", 0.6667, 0.5, 0.5241], ["C", 0.8333, 0.8333, 0.5241], ["C", 0.6667, 1.0, 0.5241], ["C", 0.8333, 0.3333, 0.5241], ["C", 0.0, 0.6667, 0.5241], ["C", 0.0, 0.1667, 0.5241], ["Si", 0.1667, 0.5, 0.4832], ["Si", 0.3333, 0.8333, 0.4832], ["Si", 0.1667, 1.0, 0.4832], ["Si", 0.3333, 0.3333, 0.4832], ["Si", 0.5, 0.6667, 0.4832], ["Si", 0.5, 0.1667, 0.4832], ["Si", 0.6667, 0.5, 0.4832], ["Si", 0.8333, 0.8333, 0.4832], ["Si", 0.6667, 1.0, 0.4832], ["Si", 0.8333, 0.3333, 0.4832], ["Si", 0.0, 0.6667, 0.4832], ["Si", 0.0, 0.1667, 0.4832], ["C", 0.1667, 0.6667, 0.4696], ["C", 0.3333, 0.0, 0.4696], ["C", 0.1667, 0.1667, 0.4696], ["C", 0.3333, 0.5, 0.4696], ["C", 0.5, 0.8333, 0.4696], ["C", 0.5, 0.3333, 0.4696], ["C", 0.6667, 0.6667, 0.4696], ["C", 0.8333, 0.0, 0.4696], ["C", 0.6667, 0.1667, 0.4696], ["C", 0.8333, 0.5, 0.4696], ["C", 0.0, 0.8333, 0.4696], ["C", 0.0, 0.3333, 0.4696], ["Si", 0.1667, 0.6667, 0.4288], ["Si", 0.3333, 0.0, 0.4288], ["Si", 0.1667, 0.1667, 0.4288], ["Si", 0.3333, 0.5, 0.4288], ["Si", 0.5, 0.8333, 0.4288], ["Si", 0.5, 0.3333, 0.4288], ["Si", 0.6667, 0.6667, 0.4288], ["Si", 0.8333, 0.0, 0.4288], ["Si", 0.6667, 0.1667, 0.4288], ["Si", 0.8333, 0.5, 0.4288], ["Si", 0.0, 0.8333, 0.4288], ["Si", 0.0, 0.3333, 0.4288], ["C", 1.0, 0.5, 0.4153], ["C", 0.1667, 0.8333, 0.4153], ["C", 0.0, 0.0, 0.4153], ["C", 0.1667, 0.3333, 0.4153], ["C", 0.3333, 0.6667, 0.4153], ["C", 0.3333, 0.1667, 0.4153], ["C", 0.5, 0.5, 0.4153], ["C", 0.6667, 0.8333, 0.4153], ["C", 0.5, 1.0, 0.4153], ["C", 0.6667, 0.3333, 0.4153], ["C", 0.8333, 0.6667, 0.4153], ["C", 0.8333, 0.1667, 0.4153], ["Si", 1.0, 0.5, 0.3744], ["Si", 0.1667, 0.8333, 0.3744], ["Si", 0.0, 0.0, 0.3744], ["Si", 0.1667, 0.3333, 0.3744], ["Si", 0.3333, 0.6667, 0.3744], ["Si", 0.3333, 0.1667, 0.3744], ["Si", 0.5, 0.5, 0.3744], ["Si", 0.6667, 0.8333, 0.3744], ["Si", 0.5, 1.0, 0.3744], ["Si", 0.6667, 0.3333, 0.3744], ["Si", 0.8333, 0.6667, 0.3744], ["Si", 0.8333, 0.1667, 0.3744], ["C", 0.1667, 0.6667, 0.3608], ["C", 0.3333, 0.0, 0.3608], ["C", 0.1667, 0.1667, 0.3608], ["C", 0.3333, 0.5, 0.3608], ["C", 0.5, 0.8333, 0.3608], ["C", 0.5, 0.3333, 0.3608], ["C", 0.6667, 0.6667, 0.3608], ["C", 0.8333, 0.0, 0.3608], ["C", 0.6667, 0.1667, 0.3608], ["C", 0.8333, 0.5, 0.3608], ["C", 0.0, 0.8333, 0.3608], ["C", 0.0, 0.3333, 0.3608], ["H", 0.1667, 0.6667, 0.3377], ["H", 0.3333, 0.0, 0.3377], ["H", 0.1667, 0.1667, 0.3377], ["H", 0.3333, 0.5, 0.3377], ["H", 0.5, 0.8333, 0.3377], ["H", 0.5, 0.3333, 0.3377], ["H", 0.6667, 0.6667, 0.3377], ["H", 0.8333, 0.0, 0.3377], ["H", 0.6667, 0.1667, 0.3377], ["H", 0.8333, 0.5, 0.3377], ["H", 0.0, 0.8333, 0.3377], ["H", 0.0, 0.3333, 0.3377], ["Si", 0.9987, 0.4963, 0.0023], ["Si", 0.1687, 0.8308, 0.001], ["Si", 0.0009, 0.9998, 0.9991], ["Si", 0.1665, 0.3339, 0.0007], ["Si", 0.3326, 0.6645, 0.9997], ["Si", 0.3326, 0.1679, 0.9988], ["Si", 0.4979, 0.4981, 0.0004], ["Si", 0.6671, 0.8311, 0.0004], ["Si", 0.5024, 0.0, 0.9987], ["Si", 0.6668, 0.3319, 0.9995], ["Si", 0.8386, 0.664, 0.0002], ["Si", 0.8337, 0.1646, 0.999], ["C", 0.1664, 0.6644, 0.0141], ["C", 0.3343, 0.0001, 0.0121], ["C", 0.1664, 0.1662, 0.0132], ["C", 0.3332, 0.4998, 0.0142], ["C", 0.5003, 0.8326, 0.0131], ["C", 0.5, 0.3324, 0.0134], ["C", 0.6695, 0.6641, 0.0126], ["C", 0.8336, 0.9983, 0.0133], ["C", 0.6673, 0.1654, 0.0131], ["C", 0.8331, 0.4979, 0.0139], ["C", 0.0024, 0.8328, 0.0133], ["C", 0.9995, 0.3313, 0.014], ["Si", 0.1667, 0.6662, 0.0547], ["Si", 0.3336, 0.0004, 0.0539], ["Si", 0.1667, 0.1666, 0.054], ["Si", 0.3332, 0.4999, 0.0545], ["Si", 0.5003, 0.8336, 0.054], ["Si", 0.4995, 0.3327, 0.0541], ["Si", 0.6673, 0.6659, 0.0541], ["Si", 0.8332, 0.9999, 0.054], ["Si", 0.6666, 0.1659, 0.0539], ["Si", 0.8328, 0.4995, 0.0546], ["Si", 0.0003, 0.8332, 0.0543], ["Si", 0.9997, 0.3326, 0.0546], ["C", 0.1667, 0.5, 0.0679], ["C", 0.3333, 0.8333, 0.0679], ["C", 0.1667, 1.0, 0.0679], ["C", 0.3333, 0.3333, 0.0679], ["C", 0.5, 0.6667, 0.0679], ["C", 0.5, 0.1667, 0.0679], ["C", 0.6667, 0.5, 0.0679], ["C", 0.8333, 0.8333, 0.0679], ["C", 0.6667, 1.0, 0.0679], ["C", 0.8333, 0.3333, 0.0679], ["C", 0.0, 0.6667, 0.0679], ["C", 0.0, 0.1667, 0.0679], ["Si", 0.1667, 0.5, 0.1088], ["Si", 0.3333, 0.8333, 0.1088], ["Si", 0.1667, 1.0, 0.1088], ["Si", 0.3333, 0.3333, 0.1088], ["Si", 0.5, 0.6667, 0.1088], ["Si", 0.5, 0.1667, 0.1088], ["Si", 0.6667, 0.5, 0.1088], ["Si", 0.8333, 0.8333, 0.1088], ["Si", 0.6667, 1.0, 0.1088], ["Si", 0.8333, 0.3333, 0.1088], ["Si", 0.0, 0.6667, 0.1088], ["Si", 0.0, 0.1667, 0.1088], ["C", 0.1667, 0.6667, 0.1224], ["C", 0.3333, 0.0, 0.1224], ["C", 0.1667, 0.1667, 0.1224], ["C", 0.3333, 0.5, 0.1224], ["C", 0.5, 0.8333, 0.1224], ["C", 0.5, 0.3333, 0.1224], ["C", 0.6667, 0.6667, 0.1224], ["C", 0.8333, 0.0, 0.1224], ["C", 0.6667, 0.1667, 0.1224], ["C", 0.8333, 0.5, 0.1224], ["C", 0.0, 0.8333, 0.1224], ["C", 0.0, 0.3333, 0.1224], ["Si", 0.1667, 0.6667, 0.1632], ["Si", 0.3333, 0.0, 0.1632], ["Si", 0.1667, 0.1667, 0.1632], ["Si", 0.3333, 0.5, 0.1632], ["Si", 0.5, 0.8333, 0.1632], ["Si", 0.5, 0.3333, 0.1632], ["Si", 0.6667, 0.6667, 0.1632], ["Si", 0.8333, 0.0, 0.1632], ["Si", 0.6667, 0.1667, 0.1632], ["Si", 0.8333, 0.5, 0.1632], ["Si", 0.0, 0.8333, 0.1632], ["Si", 0.0, 0.3333, 0.1632], ["C", 1.0, 0.5, 0.1767], ["C", 0.1667, 0.8333, 0.1767], ["C", 0.0, 0.0, 0.1767], ["C", 0.1667, 0.3333, 0.1767], ["C", 0.3333, 0.6667, 0.1767], ["C", 0.3333, 0.1667, 0.1767], ["C", 0.5, 0.5, 0.1767], ["C", 0.6667, 0.8333, 0.1767], ["C", 0.5, 1.0, 0.1767], ["C", 0.6667, 0.3333, 0.1767], ["C", 0.8333, 0.6667, 0.1767], ["C", 0.8333, 0.1667, 0.1767], ["Si", 1.0, 0.5, 0.2176], ["Si", 0.1667, 0.8333, 0.2176], ["Si", 0.0, 0.0, 0.2176], ["Si", 0.1667, 0.3333, 0.2176], ["Si", 0.3333, 0.6667, 0.2176], ["Si", 0.3333, 0.1667, 0.2176], ["Si", 0.5, 0.5, 0.2176], ["Si", 0.6667, 0.8333, 0.2176], ["Si", 0.5, 1.0, 0.2176], ["Si", 0.6667, 0.3333, 0.2176], ["Si", 0.8333, 0.6667, 0.2176], ["Si", 0.8333, 0.1667, 0.2176], ["C", 0.1667, 0.6667, 0.2312], ["C", 0.3333, 0.0, 0.2312], ["C", 0.1667, 0.1667, 0.2312], ["C", 0.3333, 0.5, 0.2312], ["C", 0.5, 0.8333, 0.2312], ["C", 0.5, 0.3333, 0.2312], ["C", 0.6667, 0.6667, 0.2312], ["C", 0.8333, 0.0, 0.2312], ["C", 0.6667, 0.1667, 0.2312], ["C", 0.8333, 0.5, 0.2312], ["C", 0.0, 0.8333, 0.2312], ["C", 0.0, 0.3333, 0.2312], ["H", 0.1667, 0.6667, 0.2543], ["H", 0.3333, 0.0, 0.2543], ["H", 0.1667, 0.1667, 0.2543], ["H", 0.3333, 0.5, 0.2543], ["H", 0.5, 0.8333, 0.2543], ["H", 0.5, 0.3333, 0.2543], ["H", 0.6667, 0.6667, 0.2543], ["H", 0.8333, 0.0, 0.2543], ["H", 0.6667, 0.1667, 0.2543], ["H", 0.8333, 0.5, 0.2543], ["H", 0.0, 0.8333, 0.2543], ["H", 0.0, 0.3333, 0.2543], ["Nb", 0.1225, 0.6083, 0.7539], ["O", 0.8343, 0.6704, 0.6275], ["O", 0.1973, 0.495, 0.7691], ["O", 0.0139, 0.0103, 0.6279], ["O", 0.6627, 0.997, 0.8503], ["Nb", 0.0572, 0.6619, 0.6582], ["O", 0.0016, 0.6263, 0.7801], ["O", 0.8677, 0.6675, 0.9635], ["O", 0.6624, 0.7157, 0.8609], ["Nb", 0.0147, 0.1885, 0.6563], ["O", 0.4835, 0.115, 0.8479], ["O", 0.5294, 0.3389, 0.7982], ["O", 0.5466, 0.3853, 0.6836], ["O", 0.9666, 0.81, 0.8479], ["Y", 0.4029, 0.9011, 0.7048], ["O", 0.4263, 0.8958, 0.8032], ["O", 0.4679, 0.3524, 0.9126], ["O", 0.7228, 0.9241, 0.7884], ["O", 0.3165, 0.0162, 0.6802], ["O", 0.8839, 0.2036, 0.7257], ["O", 0.9996, 0.1144, 0.8378], ["O", 0.2149, 0.7023, 0.6791], ["N", 0.6696, 0.3735, 0.6296], ["Nb", 0.15, 0.9975, 0.6586], ["O", 0.7685, 0.3955, 0.837], ["O", 0.8459, 0.1722, 0.9642], ["O", 0.0189, 0.7959, 0.9118], ["O", 0.154, 0.8266, 0.6279], ["Y", 0.1345, 0.3387, 0.724], ["Nb", 0.7019, 0.0649, 0.8902], ["Y", 0.4996, 0.1927, 0.6573], ["Y", 0.8376, 0.8397, 0.9365], ["O", 0.5024, 0.0002, 0.963], ["Nb", 0.6149, 0.5344, 0.7832], ["O", 0.4222, 0.6153, 0.9027], ["Y", 0.538, 0.1893, 0.9334], ["O", 0.6489, 0.5358, 0.7445], ["O", 0.1521, 0.3182, 0.6275], ["Nb", 0.829, 0.3315, 0.7068], ["N", 0.8601, 0.9139, 0.7322], ["Nb", 0.3376, 0.3378, 0.9415], ["O", 0.5204, 0.0223, 0.6275], ["Nb", 0.573, 0.3067, 0.8362], ["O", 0.3288, 0.6675, 0.9649], ["O", 0.0116, 0.3249, 0.6788], ["Nb", 0.4419, 0.9034, 0.8416], ["O", 0.0236, 0.8137, 0.6743], ["Nb", 0.6959, 0.8414, 0.708], ["N", 0.026, 0.4943, 0.723], ["Nb", 0.4863, 0.4772, 0.7143], ["Y", 0.4931, 0.7868, 0.7686], ["O", 0.5227, 0.4167, 0.8582], ["N", 0.6333, 0.9515, 0.7325], ["O", 0.721, 0.9271, 0.9111], ["O", 0.2217, 0.3778, 0.8525], ["Nb", 0.1118, 0.8775, 0.8753], ["Y", 0.4373, 0.6312, 0.6559], ["O", 0.9958, 0.4986, 0.9657], ["Y", 0.9502, 0.61, 0.8242], ["O", 0.0767, 0.5033, 0.833], ["O", 0.8613, 0.5186, 0.6765], ["Nb", 0.563, 0.572, 0.8875], ["Y", 0.9891, 0.3176, 0.9335], ["O", 0.7067, 0.6293, 0.9131], ["O", 0.1878, 0.0794, 0.8776], ["O", 0.5323, 0.8455, 0.6778], ["O", 0.1682, 0.3404, 0.965], ["O", 0.4776, 0.4931, 0.965], ["N", 0.3366, 0.185, 0.961], ["Y", 0.2235, 0.5825, 0.8713], ["O", 0.5049, 0.9786, 0.9021], ["N", 0.2335, 0.8149, 0.8614], ["O", 0.6691, 0.3345, 0.9648], ["N", 0.1278, 0.1361, 0.6797], ["O", 0.4167, 0.7234, 0.8476], ["O", 0.6483, 0.6591, 0.6808], ["O", 0.1797, 0.3033, 0.9107], ["O", 0.8234, 0.0037, 0.6746], ["Y", 0.1102, 0.3471, 0.8085], ["O", 0.5177, 0.5157, 0.6285], ["Nb", 0.6703, 0.0156, 0.6543], ["O", 0.0076, 0.194, 0.7726], ["O", 0.0786, 0.5667, 0.9123], ["Y", 0.7961, 0.877, 0.8296], ["O", 0.4901, 0.5985, 0.7897], ["O", 0.5294, 0.6761, 0.7284], ["O", 0.7033, 0.3194, 0.7313], ["O", 0.3028, 0.7819, 0.7437], ["Nb", 0.7016, 0.5276, 0.6544], ["Nb", 0.0282, 0.661, 0.9417], ["O", 0.3479, 0.3464, 0.738], ["O", 0.6456, 0.8374, 0.6272], ["O", 0.6636, 0.8202, 0.9649], ["Nb", 0.1064, 0.2056, 0.8724], ["O", 0.7741, 0.6631, 0.8051], ["O", 0.3126, 0.1415, 0.6281], ["O", 0.7431, 0.2392, 0.9085], ["O", 0.3334, 0.4821, 0.6934], ["N", 0.6687, 0.1547, 0.6788], ["O", 0.3202, 0.6702, 0.6253], ["Nb", 0.8294, 0.041, 0.7546], ["O", 0.0127, 0.5254, 0.6272], ["Y", 0.4926, 0.8116, 0.9367], ["O", 0.9306, 0.1782, 0.889], ["O", 0.8378, 0.1553, 0.6274], ["O", 0.1656, 0.8076, 0.9641], ["O", 0.9973, 0.9901, 0.9643]]}, "definitions": "The barrier for holes is the channel's valence edge less the insulator's, and that for electrons is the insulator's conduction edge less the channel's. By our own rule, the glass's valence edge passes over one filled level for every 20 anions, which in oxides usually puts it 0.2 to 0.7 eV under the highest, and with nitrogen can put it further. Its conduction edge passes over up to as many empty levels that are spread over fewer than ten atoms.", "run_times": ["r²SCAN and HSE06 on the channel's crystal (8 atoms): 8 s on 16 vCPUs (Intel Xeon).", "melt, quench and vibrations of the glass with PET-MAD, 6 runs (105 atoms): 1,678 to 1,770 s each on 4 vCPUs (AMD EPYC).", "r²SCAN relaxation of the glass in the DFT code, 6 runs (105 atoms): 185 to 627 s each on 16 vCPUs (AMD EPYC, Intel Xeon).", "levels of the glass in the DFT code, once with HSE06 and twice with dielectric-dependent PBE0, 6 runs (105 atoms): 272 to 821 s each on 16 vCPUs (AMD EPYC, Intel Xeon).", "melt and quench of the insulator on the channel with PET-MAD, 10 runs (275 atoms): 678 to 1,442 s each on 16 vCPUs (AMD EPYC, Intel Xeon).", "r²SCAN relaxation of the stack in the DFT code, 10 runs (371 atoms): 176 to 492 s each on 16 vCPUs (AMD EPYC, Intel Xeon)."]}